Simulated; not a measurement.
{"formula": "Ba2Au5Sn3", "space_group": "Ibam", "property": "Mössbauer parameters", "of": {"nucleus": "119Sn"}, "method": {"name": "r²SCAN", "program": "dft", "known_error": "In our tests its isomer shifts missed 27 measured ones by 0.12 mm/s on average, and its splittings were typically a quarter off, and too large for tin(II)."}, "notes": ["The parameters are for atoms at rest. Velocities are for the γ ray of 23.87 keV. The splitting has the sign of eQVzz, for the excited level's tabulated quadrupole moment Q of −132 mb (Stone, IAEA, INDC(NDS)-0833, 2021). A site's number counts its element's sites in the structure's order.", "The isomer shift is against CaSnO₃ or SnO₂, from the density at the nucleus by a straight line that is fitted to the measured shifts of 27 sites. How well it ranks similar crystals hasn't been tested.", "Spin–orbit coupling is left out, which can move the gradients at and beside Au and Sn. In our tests it moved some heavy elements' by next to nothing, and Bi's in Bi₂Se₃ by over half."], "structure": {"cell": {"a": 11.191, "b": 13.341, "c": 6.909}, "sites": [["Ba", "8j", 0.2343, 0.1287, 0], ["Au", "4a", 0, 0, 0.25], ["Au", "8g", 0, 0.2685, 0.25], ["Au", "8j", 0.147, 0.3893, 0], ["Sn", "4b", 0.5, 0, 0.25], ["Sn", "8j", 0.1121, 0.8664, 0]], "relaxed_in": "r²SCAN", "starting_structure": "a calculated one from the Alexandria database"}, "values": {"sites": {"Sn1": {"isomer_shift_mm_per_s": 2.08, "quadrupole_splitting_mm_per_s": 0.96, "Vzz_1e21_V_per_m2": -11.3, "asymmetry": 0.35, "Vzz_axis": "along a"}, "Sn2": {"isomer_shift_mm_per_s": 1.94, "quadrupole_splitting_mm_per_s": 0.2, "Vzz_1e21_V_per_m2": -2.37, "asymmetry": 0.16, "Vzz_axis": "at 69° to its shortest bond (to Au)"}}, "mean_isomer_shift_mm_per_s": 1.99}, "ground_state": {"method": "r²SCAN", "program": "dft", "energy_above_hull_meV_per_atom": 12, "magnetic_order": "none"}, "notes_on_the_results": {"notes": ["At Sn2, a coarser mesh of k-points changes the quadrupole splitting by 0.01 mm/s.", "By Löwdin's projections, Sn1's valence shell holds 1.57 s and 2.89 p electrons, of which the p orbital along the axis of Vzz holds 1.06 electrons, and the two across it 0.92 each on average; Sn2's valence shell holds 1.50 s and 2.99 p electrons, of which the p orbital along the axis of Vzz holds 1.02 electrons, and the two across it 0.99 each on average. These counts move charge from anions to cations, so they compare only between sites with like neighbours, and to about 0.03 electron. In our tests an imbalance of under 0.2 electron followed the gradient poorly. In a few test crystals an s electron was worth about +3.6 mm/s of shift, and a p electron −0.4."]}, "run_times": {"this_property": ["r²SCAN single point with electric field gradients, 2 runs (20 atoms): 23 s (360 k-points) and 29 s (192 k-points) on 16 vCPUs.", "r²SCAN single point (20 atoms, 192 k-points): 22 s on 16 vCPUs (AMD EPYC).", "Together these used 20 vCPU-minutes."]}}